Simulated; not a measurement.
{"formula": "Y3RhAg", "space_group": "C2/m", "property": "relaxed structure and formation energy", "method": {"name": "r²SCAN", "program": "dft", "known_error": "On alloys and other crystals with few anions or none in our tests, it missed measured formation enthalpies by 0.05 eV per atom and volumes by 1.5% on average. Its competing phases and elements may have used any of our builds. Put on one zero, their energies agreed within 0.13 meV per atom in nine of ten, but about one magnetic run in fifty ended in another state."}, "notes": ["A learned potential took the relaxation's first steps, and DFT finished it. No distortion of lower symmetry was looked for, except any that an order of spins or orbitals brings, so the crystal may be unstable against one.", "The hull is built from a list of measured and predicted phases of these elements, in the same method. Most of those were relaxed by a learned potential and then loosely by DFT, which in a few left the potential's cell as it was.", "In our tests the cohesive energies of 22 transition metals missed by 0.4 eV per atom on average, and a compound carries its elements' errors in proportion.", "The states at the Fermi level are averaged over about 0.1 eV.", "A label such as Y1 counts that element's sites, in the structure's order.", "The formation energy is relative to hcp Y (ferromagnetic in r²SCAN, unlike the real metal; the moments lower that metal by about 40 meV per Y atom), fcc Rh and fcc Ag.", "Our list of phases has no other structure of this formula, so none was compared."], "values": {"formation_energy_eV_per_atom": -0.465, "energy_above_hull_meV_per_atom": 64, "cohesive_energy_eV_per_atom": 4.6, "band_gap_eV": 0.0, "states_at_fermi_level_per_eV_per_atom": 0.79, "unenhanced_sommerfeld_coefficient_mJ_per_K2_per_mol_of_atoms": 1.86, "density_g_per_cm3": 6.44, "volume_Å3_per_atom": 24.63, "magnetic_order": "none", "dimensions_of_bonding": 3, "is_polar": false, "nearest_neighbours_Å": {"Ag–Ag": 2.67, "Y–Rh": 2.83}, "neighbours": {"Y1": "4 Rh (2 at 2.94 and 2 at 3.19 Å), 2 Ag at 3.33 Å and 8 Y at 3.41 to 3.72 Å", "Y2": "2 Rh at 2.83 and 2.85 Å, 3 Ag (1 at 3.08, 1 at 3.13 and 1 at 3.50 Å) and 7 Y at 3.39 to 3.72 Å", "Rh": "8 Y at 2.83 to 3.19 Å and 2 Rh at 3.18 Å", "Ag": "1 Ag at 2.67 Å and 8 Y at 3.08 to 3.50 Å"}, "lowest_mixture_of_other_formulas": [{"formula": "YAg", "space_group": "Pm-3m", "share_of_atoms": 0.4, "formation_energy_eV_per_atom": -0.323, "structure_is_from": "the Materials Project"}, {"formula": "Y5Rh3", "space_group": "P4/ncc", "share_of_atoms": 0.32, "formation_energy_eV_per_atom": -0.737, "structure_is_by_analogy": true}, {"formula": "Y5Rh2", "space_group": "C2/c", "share_of_atoms": 0.28, "formation_energy_eV_per_atom": -0.586, "structure_is_by_analogy": true}], "energy_above_that_mixture_meV_per_atom": 64}, "structure": {"cell": {"a": 6.36, "b": 15.793, "c": 5.615, "beta": 119.14}, "sites": [["Y", "4g", 0, 0.193, 0], ["Y", "8j", 0.1885, 0.3926, 0.3629], ["Rh", "4h", 0, 0.2485, 0.5], ["Ag", "4i", 0.2287, 0, 0.0531]], "relaxed_in": "r²SCAN", "before_relaxation": {"source": "a calculated one from the Alexandria database", "space_group": "C2/m", "cell": {"a": 6.37, "b": 15.91, "c": 5.588, "beta": 118.03}, "sites": [["Y", "4g", 0, 0.1922, 0], ["Y", "8j", 0.1884, 0.3917, 0.3562], ["Rh", "4h", 0, 0.2485, 0.5], ["Ag", "4i", 0.2354, 0, 0.0767]]}}, "notes_on_the_results": {"notes": ["No lower state came from starting with parallel or opposed spins."]}, "run_times": {"relaxation_and_ground_state": ["The learned potential PET-MAD, first guess at the structure, which DFT may not use (10 atoms): 12 s on 4 vCPUs (Intel Xeon).", "r²SCAN single point, 3 runs (10 atoms): from 16 s (135 k-points, light settings) to 39 s (40 k-points, spin-polarised) on 4 vCPUs, summing to 72 s.", "r²SCAN single point, 10 runs: from 10 s (10 atoms, 135 k-points, spin-polarised, light settings) to 26 s (20 atoms, 80 k-points, spin-polarised, light settings) on 16 vCPUs (AMD EPYC), summing to 2.8 min.", "r²SCAN relaxation (10 atoms, 168 k-points, 8 steps): 18 s on 16 vCPUs (AMD EPYC).", "r²SCAN single point with band energies (10 atoms, 192 k-points, bands at 304 k-points): 17 s on 16 vCPUs (AMD EPYC).", "Together these used 60 vCPU-minutes."]}}